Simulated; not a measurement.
{"formula": "In3AlO6", "space_group": "R-3", "property": "lattice thermal conductivity", "of": {"temperature_K": 600}, "method": {"name": "the phonons' Boltzmann equation with three-phonon, four-phonon and isotope scattering, and wave-like tunnelling between branches, on forces from r²SCAN", "program": "The DFT code, phono3py 4.13 and FourPhonon 1.3, with our own scripts for the force constants", "known_error": "In our test of r²SCAN near 300 K on 44 crystals that are bonded in three dimensions, it lay typically 13% above single crystals' measured values and 50% above polycrystals', and one in ten was off by a factor of 2."}, "notes": ["In and Al are ordered here on sites with like surroundings, over which a real sample may mix them at random. The conductivity is the ordered model's. Scattering by disorder is left out, so the disordered alloy's may be several times lower, above all where it mixes unlike masses.", "The conductivity is a mean over directions, for the perfect lattice as it is at 0 K, whether or not that survives to this temperature.", "The force constants were fitted to the forces in 70 randomly displaced supercells, with Born charges found by perturbation theory with r²SCAN.", "The strongest bonds set the cubic forces' share, which says little of a loosely held atom.", "The carriers' medians are weighted by the heat that each mode carries, and that of the free path needn't be the product of the other two. These medians follow whichever modes still carry the heat, so more scattering can raise them.", "Branches are counted from the lowest at each wavevector.", "The phonons' mesh has 375 wavevectors, and a listed mode's share of the heat is that of all its equivalent wavevectors together. The modes nearest Γ also stand for the longer waves that the mesh misses, so their shares, and those of the lowest frequencies, depend on the mesh.", "Tunnelling between branches is in the conductivity, and is left out of the shares of the heat and of the medians.", "The grains' walls are taken to scatter every phonon. The values by axis within one grain have the bulk crystal's tunnelling.", "An element's sites are numbered in the order in which the structure lists them.", "Wavevectors q are in the reciprocal axes of the conventional cell.", "The remaining notes are on the crystal's structure and ground state.", "The gap of an oxide of Zn, Cd, In or tetravalent Sn in r²SCAN is often half the real one."], "structure": {"cell": {"a": 8.851, "c": 10.459}, "sites": [["In", "18f", 0.0422, 0.267, 0.2066], ["Al", "3a", 0, 0, 0], ["Al", "3b", 0, 0, 0.5], ["O", "18f", 0.0246, 0.1979, 0.4031], ["O", "18f", 0.0265, 0.1829, 0.8877]], "relaxed_in": "r²SCAN", "starting_structure": "a calculated one from the Alexandria database"}, "values": {"conductivity_W_per_m_K": 5.8, "conductivity_by_axis_W_per_m_K": {"a": 6.2, "b": 6.2, "c": 5.1}, "isotopically_pure_conductivity_W_per_m_K": 5.8, "conductivity_in_100_nm_grains_W_per_m_K": 3.9, "conductivity_by_axis_within_one_100_nm_grain_W_per_m_K": {"a": 4.1, "b": 4.1, "c": 3.3}, "frequency_below_which_heat_is_carried_in_100_nm_grains_cm-1": {"50%": 72, "90%": 164}, "percent_of_heat_by_the_lowest_three_branches_in_100_nm_grains": 79, "lattice_thermal_diffusivity_mm2_per_s": 1.8, "isochoric_heat_capacity_MJ_per_m3_K": 3.25, "heat_carriers": {"median_free_path_nm": 54, "median_speed_km_per_s": 3.3, "median_lifetime_ps": 13, "percent_of_heat_capacity_that_carries_half_the_heat": 0.36}, "frequency_below_which_heat_is_carried_cm-1": {"50%": 61, "90%": 124}, "percent_of_heat_by_frequency_cm-1": {"0 to 40": 25, "40 to 60": 24, "60 to 80": 23, "80 to 100": 11, "100 to 120": 5, "120 to 140": 3, "140 to 160": 2, "160 to 180": 2, "over 180": 5}, "percent_of_heat_by_branch": {"1": 25, "2": 34, "3": 28, "4": 2, "5": 2, "6": 1, "7 to 60": 10}, "modes_that_carry_the_most_heat": [{"branch": 3, "at": "q = (1/5, 0, 0)", "equivalent_wavevectors": 6, "frequency_cm-1": 59, "speed_km_per_s": 6.6, "lifetime_ps": 20, "percent_of_heat": 9.4}, {"branch": 2, "at": "q = (1/5, 0, 0)", "equivalent_wavevectors": 6, "frequency_cm-1": 34, "speed_km_per_s": 3.9, "lifetime_ps": 45, "percent_of_heat": 7.7}, {"branch": 3, "at": "q = (0, 1/5, 1/5)", "equivalent_wavevectors": 6, "frequency_cm-1": 72, "speed_km_per_s": 6.4, "lifetime_ps": 14, "percent_of_heat": 4.9}, {"branch": 3, "at": "q = (1/5, 0, 1/5)", "equivalent_wavevectors": 6, "frequency_cm-1": 69, "speed_km_per_s": 6.2, "lifetime_ps": 11, "percent_of_heat": 3.7}, {"branch": 2, "at": "q = (1/5, 0, 1/5)", "equivalent_wavevectors": 6, "frequency_cm-1": 40, "speed_km_per_s": 3.9, "lifetime_ps": 24, "percent_of_heat": 3.1}, {"branch": 3, "at": "q = (0, 0, 1/5)", "equivalent_wavevectors": 2, "frequency_cm-1": 39, "speed_km_per_s": 6.1, "lifetime_ps": 29, "percent_of_heat": 2.9}, {"branch": 1, "at": "q = (1/5, 0, 1/5)", "equivalent_wavevectors": 6, "frequency_cm-1": 37, "speed_km_per_s": 3.3, "lifetime_ps": 29, "percent_of_heat": 2.8}, {"branch": 1, "at": "q = (1/5, 0, 0)", "equivalent_wavevectors": 6, "frequency_cm-1": 27, "speed_km_per_s": 3.1, "lifetime_ps": 26, "percent_of_heat": 2.8}], "heat_capacity_weighted_anharmonic_linewidth_percent_of_frequency": 3.8, "cubic_forces_at_classical_thermal_displacements_percent_of_harmonic": 20, "four_phonon_percent_of_heat_carrying_phonons_scattering": 6, "tunnelling_percent_of_conductivity": 12}, "ground_state": {"method": "r²SCAN", "program": "dft", "energy_above_hull_meV_per_atom": 25, "magnetic_order": "none"}, "notes_on_the_results": {"notes": ["The conductivity would be 6% higher without four-phonon scattering, and unchanged in the relaxation-time approximation.", "Our own correction for the longest sound waves, which phono3py's mesh samples poorly, gives 17% of the conductivity.", "Tunnelling isn't calculated again for the mean values without four-phonon scattering, with one isotope of each element and in grains, but is held at 0.72 W/(m K).", "By the fitted force constants, the lowest optical mode at Γ is 114 cm⁻¹, with 88% of its kinetic energy on In and 10% on O; and the lowest mode of the waves that double the cell, at q = (1/2, 0, 1/2), is 81 cm⁻¹, with 82% of its kinetic energy on In and 14% on O (10% on O1).", "A separate calculation of its harmonic spectrum, by frozen waves, found no imaginary mode at its own wavevectors."]}, "run_times": {"this_property": ["Drawing of randomly displaced supercells: 2 s on 4 vCPUs (Intel Xeon).", "r²SCAN single point, 68 runs: from 9 s (80 atoms, 4 k-points) to 30 s (100 atoms, 4 k-points) on 16 vCPUs, summing to 16 min.", "r²SCAN single point, 6 runs (60 atoms, 4 k-points): 23 to 58 s each on 4 vCPUs, summing to 4.0 min.", "r²SCAN DFPT permittivity and Born charges with their ground state (20 atoms, 81 k-points, further k-points of its own for the field's response): 4 s on one H100 GPU.", "phono3py and FourPhonon, phonon Boltzmann transport with three-phonon scattering and randomly sampled four-phonon processes, after a fit of force constants to given forces (20 atoms, 375 three-phonon q-points): 4.7 min on 16 vCPUs (AMD EPYC).", "Together these used 5.7 vCPU-hours and 4 s of an H100."]}}